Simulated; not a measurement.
{"formula": "ZrRh2Pt", "space_group": "P4/mmm", "property": "surface energy and work function", "of": {"face": "(1 0 0)", "terminations": ["ZrRh, with RhPt at 1.99 Å beneath it as cut", "RhPt, with ZrRh at 1.99 Å beneath it as cut"]}, "method": {"name": "r²SCAN on a slab", "program": "dft", "known_error": "In our r²SCAN tests, work functions were 0.2 eV too low on average and up to 0.7 (37 faces of 16 crystals), and five elements' mean surface energies within 21% of measurement; compounds' are untested."}, "notes": ["The surface stress is rough: in our test on one face of a metal, it went from 0.8 to 1.9 N/m with the mesh and the thickness.", "The cut breaks 12.9 Rh–Pt (2.79 Å), 12.9 Rh–Rh (2.82 Å), 12.9 Zr–Pt (2.82 Å) and 12.9 Zr–Rh (2.79 Å) bonds per nm², for the two new faces together.", "The slab's two sides differ, so its energy and stress are their means, and any pair of numbers is in the order of the terminations.", "The slab is bare and stoichiometric. A learned potential (PET-OMat) chose its cut and starting positions, from which r²SCAN relaxed it, with its middle held. A reconstruction may have been missed, and no other thickness was tried.", "The values leave out spin–orbit coupling."], "structure": {"cell": {"a": 3.986, "c": 3.896}, "sites": [["Zr", "1a", 0, 0, 0], ["Rh", "2e", 0, 0.5, 0.5], ["Pt", "1c", 0.5, 0.5, 0]], "relaxed_in": "r²SCAN", "starting_structure": "a calculated one from the Alexandria database", "slab": {"atoms": 16, "thickness_A": 15.9, "surface_cell": {"a": 3.9, "b": 3.99, "gamma": 90.0}}}, "values": {"mean_surface_energy_J_per_m2": 2.48, "work_function_eV": [4.53, 4.79], "mean_tensile_surface_stress_averaged_over_directions_N_per_m": 2.1, "outer_atoms_move_out_from_slab_middle_A": [{"Zr": -0.08, "Rh": -0.02}, {"Rh": -0.1, "Pt": -0.1}]}, "ground_state": {"method": "r²SCAN", "program": "dft", "energy_above_hull_meV_per_atom": 0, "magnetic_order": "none"}, "notes_on_the_results": {"notes": ["Another cut of this face gives 2.62 J/m²."]}, "run_times": {"this_property": ["The learned potential PET-OMat, first guess at the structure, which DFT may not use (4 atoms): 9 s on 4 vCPUs (AMD EPYC).", "The learned potential PET-OMat, screening and relaxations of candidate slabs, 3 runs (at most 112 atoms): from 20 s (1 face) to 64 s (13 faces) on 16 vCPUs, summing to 1.8 min.", "r²SCAN relaxation in a fixed cell, 5 runs (cell with vacuum): from 27 s (16 atoms, 100 k-points, 3 steps) to 61 s (16 atoms, 100 k-points, 5 steps) on 16 vCPUs (Intel Xeon), summing to 3.5 min.", "r²SCAN single point, 5 runs: from 14 s (8 atoms, 1,700 k-points) to 1.8 min (32 atoms, 100 k-points, cell with vacuum) on 16 vCPUs (Intel Xeon), summing to 4.1 min.", "r²SCAN single point, 5 runs: from 20 s (4 atoms, 3,332 k-points) to 58 s (16 atoms, 196 k-points, cell with vacuum) on 4 vCPUs (Intel Xeon), summing to 3.2 min.", "Together these used 2.7 vCPU-hours.", "These runs were for 5 cuts of its faces together."]}}